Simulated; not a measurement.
{"formula": "Ba4CaCu2O6(CO3)", "space_group": "Amm2", "property": "infrared spectrum", "method": {"name": "r²SCAN, from the harmonic vibrations at Γ and the Born charges", "program": "dft", "known_error": "In our tests of r²SCAN on 200 measured infrared and Raman lines of 41 crystals, half of the frequencies were within 1.6% and nine in ten within 7%, soft ones worst, but no intensity was compared with a measurement."}, "notes": ["By symmetry, the optical modes are 6A2, seen in Raman spectra alone; and 15A1 + 14B1 + 13B2, seen in both Raman and infrared spectra.", "Only a few kinds of bond are examined in naming a mode's motion, so it may also stretch others.", "The lines are at their harmonic, transverse frequencies. Stability away from Γ wasn't calculated. Intensities are areas, averaged over directions and for a mole of the formula as it's written. A relative one has the largest as 100, and is null where symmetry forbids the line. Brackets give the direction of the field that is absorbed. Only the main shares of the kinetic energy are given."], "caution": "Some of these results are doubtful; see the notes after them.", "values": {"infrared_active_lines": 42, "strongest_line_cm-1": 1434, "its_intensity_km_per_mol": 1962, "total_intensity_km_per_mol": 10563, "highest_polar_longitudinal_frequency_cm-1": 1469, "lines": [{"frequency_cm-1": 56, "symmetry": "B1 (∥ a)", "relative_intensity": 1, "raman_active": true, "kinetic_energy": "O 93%", "motion": "turns CO₃ groups"}, {"frequency_cm-1": 72, "symmetry": "A2", "relative_intensity": null, "raman_active": true, "kinetic_energy": "Ba 95%"}, {"frequency_cm-1": 74, "symmetry": "B1 (∥ a)", "relative_intensity": 0, "raman_active": true, "kinetic_energy": "Ba 97%"}, {"frequency_cm-1": 78, "symmetry": "A2", "relative_intensity": null, "raman_active": true, "kinetic_energy": "Ba 97%"}, {"frequency_cm-1": 90, "symmetry": "B2 (∥ b)", "relative_intensity": 9, "raman_active": true, "kinetic_energy": "Cu 51%, Ba 32%, O 16%"}, {"frequency_cm-1": 93, "symmetry": "A2", "relative_intensity": null, "raman_active": true, "kinetic_energy": "Ba 79%, O 21%"}, {"frequency_cm-1": 97, "symmetry": "A1 (∥ c)", "relative_intensity": 14, "raman_active": true, "kinetic_energy": "Ba 44%, O 25%, Cu 25%"}, {"frequency_cm-1": 100, "symmetry": "B2 (∥ b)", "relative_intensity": 0, "raman_active": true, "kinetic_energy": "Ba 67%, Cu 16%"}, {"frequency_cm-1": 106, "symmetry": "B1 (∥ a)", "relative_intensity": 0, "raman_active": true, "kinetic_energy": "Ba 89%"}, {"frequency_cm-1": 107, "symmetry": "B2 (∥ b)", "relative_intensity": 4, "raman_active": true, "kinetic_energy": "Ba 52%, O 43%"}, {"frequency_cm-1": 109, "symmetry": "A1 (∥ c)", "relative_intensity": 3, "raman_active": true, "kinetic_energy": "Ba 64%, Cu 29%"}, {"frequency_cm-1": 119, "symmetry": "B2 (∥ b)", "relative_intensity": 4, "raman_active": true, "kinetic_energy": "Ba 58%, O 37%"}, {"frequency_cm-1": 124, "symmetry": "A2", "relative_intensity": null, "raman_active": true, "kinetic_energy": "O 80%, Ba 20%"}, {"frequency_cm-1": 132, "symmetry": "B1 (∥ a)", "relative_intensity": 10, "raman_active": true, "kinetic_energy": "O 76%"}, {"frequency_cm-1": 139, "symmetry": "A2", "relative_intensity": null, "raman_active": true, "kinetic_energy": "O 93%", "motion": "turns CO₃ groups"}, {"frequency_cm-1": 139, "symmetry": "B2 (∥ b)", "relative_intensity": 5, "raman_active": true, "kinetic_energy": "O 84%", "motion": "shifts CO₃ groups"}, {"frequency_cm-1": 139, "symmetry": "A1 (∥ c)", "relative_intensity": 0, "raman_active": true, "kinetic_energy": "O 62%, Cu 19%", "motion": "shifts CO₃ groups"}, {"frequency_cm-1": 139, "symmetry": "B1 (∥ a)", "relative_intensity": 14, "raman_active": true, "kinetic_energy": "Cu 38%, Ba 32%, O 20%"}, {"frequency_cm-1": 147, "symmetry": "A1 (∥ c)", "relative_intensity": 7, "raman_active": true, "kinetic_energy": "Ba 61%, Cu 19%, O 16%"}, {"frequency_cm-1": 152, "symmetry": "A1 (∥ c)", "relative_intensity": 9, "raman_active": true, "kinetic_energy": "Ba 58%, Cu 20%, O 17%"}, {"frequency_cm-1": 152, "symmetry": "B2 (∥ b)", "relative_intensity": 5, "raman_active": true, "kinetic_energy": "O 69%, Cu 17%"}, {"frequency_cm-1": 158, "symmetry": "B2 (∥ b)", "relative_intensity": 8, "raman_active": true, "kinetic_energy": "O 58%, Cu 22%"}, {"frequency_cm-1": 170, "symmetry": "B1 (∥ a)", "relative_intensity": 2, "raman_active": true, "kinetic_energy": "O 87%"}, {"frequency_cm-1": 180, "symmetry": "B1 (∥ a)", "relative_intensity": 0, "raman_active": true, "kinetic_energy": "Cu 73%, O 24%"}, {"frequency_cm-1": 209, "symmetry": "A2", "relative_intensity": null, "raman_active": true, "kinetic_energy": "O 99%"}, {"frequency_cm-1": 219, "symmetry": "B1 (∥ a)", "relative_intensity": 0, "raman_active": true, "kinetic_energy": "O 97%"}, {"frequency_cm-1": 231, "symmetry": "B1 (∥ a)", "relative_intensity": 0, "raman_active": true, "kinetic_energy": "O 99%"}, {"frequency_cm-1": 234, "symmetry": "B2 (∥ b)", "relative_intensity": 6, "raman_active": true, "kinetic_energy": "O 80%, Cu 20%"}, {"frequency_cm-1": 252, "symmetry": "A1 (∥ c)", "relative_intensity": 2, "raman_active": true, "kinetic_energy": "O 69%, Cu 19%"}, {"frequency_cm-1": 269, "symmetry": "B1 (∥ a)", "relative_intensity": 5, "raman_active": true, "kinetic_energy": "Ca 77%, Cu 18%"}, {"frequency_cm-1": 278, "symmetry": "A1 (∥ c)", "relative_intensity": 33, "raman_active": true, "kinetic_energy": "Ca 67%, O 23%"}, {"frequency_cm-1": 321, "symmetry": "B2 (∥ b)", "relative_intensity": 25, "raman_active": true, "kinetic_energy": "Ca 70%, O 23%"}, {"frequency_cm-1": 370, "symmetry": "B1 (∥ a)", "relative_intensity": 41, "raman_active": true, "kinetic_energy": "O 79%, Cu 16%"}, {"frequency_cm-1": 397, "symmetry": "A1 (∥ c)", "relative_intensity": 5, "raman_active": true, "kinetic_energy": "O 73%, Cu 25%"}, {"frequency_cm-1": 407, "symmetry": "B2 (∥ b)", "relative_intensity": 2, "raman_active": true, "kinetic_energy": "O 64%, Cu 29%"}, {"frequency_cm-1": 448, "symmetry": "B2 (∥ b)", "relative_intensity": 0, "raman_active": true, "kinetic_energy": "O 100%"}, {"frequency_cm-1": 558, "symmetry": "A1 (∥ c)", "relative_intensity": 3, "raman_active": true, "kinetic_energy": "O 98%", "motion": "stretches Cu–O"}, {"frequency_cm-1": 606, "symmetry": "A1 (∥ c)", "relative_intensity": 44, "raman_active": true, "kinetic_energy": "O 77%, Cu 22%", "motion": "stretches Cu–O"}, {"frequency_cm-1": 643, "symmetry": "A1 (∥ c)", "relative_intensity": 0, "raman_active": true, "kinetic_energy": "O 99%", "motion": "stretches Cu–O"}, {"frequency_cm-1": 657, "symmetry": "B1 (∥ a)", "relative_intensity": 38, "raman_active": true, "kinetic_energy": "O 73%, Cu 26%", "motion": "stretches Cu–O"}, {"frequency_cm-1": 668, "symmetry": "A1 (∥ c)", "relative_intensity": 0, "raman_active": true, "kinetic_energy": "O 92%", "motion": "bends CO₃ groups"}, {"frequency_cm-1": 675, "symmetry": "B2 (∥ b)", "relative_intensity": 54, "raman_active": true, "kinetic_energy": "O 76%, Cu 22%", "motion": "stretches Cu–O"}, {"frequency_cm-1": 695, "symmetry": "B1 (∥ a)", "relative_intensity": 0, "raman_active": true, "kinetic_energy": "O 92%", "motion": "bends CO₃ groups"}, {"frequency_cm-1": 697, "symmetry": "A1 (∥ c)", "relative_intensity": 0, "raman_active": true, "kinetic_energy": "O 100%", "motion": "stretches Cu–O"}, {"frequency_cm-1": 860, "symmetry": "B2 (∥ b)", "relative_intensity": 4, "raman_active": true, "kinetic_energy": "C 80%, O 20%", "motion": "bends CO₃ groups"}, {"frequency_cm-1": 1069, "symmetry": "A1 (∥ c)", "relative_intensity": 0, "raman_active": true, "kinetic_energy": "O 100%", "motion": "stretches C–O symmetrically"}, {"frequency_cm-1": 1393, "symmetry": "A1 (∥ c)", "relative_intensity": 78, "raman_active": true, "kinetic_energy": "C 73%, O 27%", "motion": "stretches C–O antisymmetrically"}, {"frequency_cm-1": 1434, "symmetry": "B1 (∥ a)", "relative_intensity": 100, "raman_active": true, "kinetic_energy": "C 73%, O 27%", "motion": "stretches C–O antisymmetrically"}]}, "structure": {"cell": {"a": 8.188, "b": 8.032, "c": 8.271}, "sites": [["Ba", "8f", 0.2333, 0.2479, 0], ["Ca", "2a", 0, 0, 0.254], ["Cu", "2a", 0, 0, 0.7512], ["Cu", "2b", 0.5, 0, 0.2672], ["C", "2b", 0.5, 0, 0.7776], ["O", "2a", 0, 0, 0.5295], ["O", "2a", 0, 0, 0.9748], ["O", "2b", 0.5, 0, 0.9342], ["O", "4c", 0.2812, 0, 0.2641], ["O", "4c", 0.3624, 0, 0.702], ["O", "4d", 0, 0.2253, 0.7513]], "relaxed_in": "r²SCAN", "starting_structure": "a calculated one from the Materials Project"}, "ground_state": {"method": "r²SCAN", "program": "dft", "energy_above_hull_meV_per_atom": 0, "magnetic_order": "none"}, "notes_on_the_results": {"notes": ["The Born charges, as means over directions and each element's atoms, are 2.69 for Ba, 2.96 for Ca, 0.83 for Cu, 2.41 for C and −1.98 for O. A line's dipole needn't follow from the mean Born charges, since their principal values run from −0.90 to 1.96 for Cu, from 0.24 to 3.79 for C and from −3.02 to −1.08 for O.", "The remaining notes are on the crystal's structure and ground state.", "At its size, the gap in r²SCAN is typically 20 to 40% too narrow, by our tests, and can be under half the real one."]}, "run_times": {"this_property": ["r²SCAN DFPT Γ-point phonons, permittivity and Born charges with their ground state (17 atoms, 150 k-points, further k-points of its own for the field's response): 3.8 min on 16 vCPUs (Intel Xeon)."]}}